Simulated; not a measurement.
{"formula": "Ba3Ga3N5", "space_group": "C2/c", "property": "band gap", "method": {"name": "HSE06, without phonons or spin–orbit coupling, but for the values that name the coupling", "program": "dft", "known_error": "In our tests on 150 semiconductors to which it gave 1 to 4 eV, HSE06 missed the measured gap by 0.3 eV on average, and was up to about 1 eV too narrow in ionic ones."}, "notes": ["Coordinates of k are in the reciprocal axes of the conventional cell."], "caution": "The crystal's structure or ground state is in some doubt; see the notes after the results.", "values": {"band_gap_eV": 2.55, "gap_type": "indirect", "valence_top_at": "zone-boundary point k = (1, 0, 0)", "conduction_bottom_at": "Γ", "least_direct_gap_eV": 2.6, "least_direct_gap_at": "Γ", "band_gap_with_spin_orbit_eV": 2.55}, "structure": {"cell": {"a": 16.783, "b": 8.334, "c": 11.65, "beta": 109.8}, "sites": [["Ba", "4e", 0, 0.1554, 0.25], ["Ba", "4e", 0, 0.6617, 0.25], ["Ba", "8f", 0.189, 0.4098, 0.3842], ["Ba", "8f", 0.206, 0.1248, 0.8374], ["Ga", "8f", 0.0793, 0.0675, 0.9983], ["Ga", "8f", 0.0796, 0.4356, 0.0568], ["Ga", "8f", 0.0977, 0.2449, 0.5496], ["N", "8f", 0.0302, 0.3987, 0.421], ["N", "8f", 0.0446, 0.0743, 0.617], ["N", "8f", 0.137, 0.2682, 0.0032], ["N", "8f", 0.1514, 0.1032, 0.4612], ["N", "8f", 0.1564, 0.4078, 0.6734]], "relaxed_in": "r²SCAN", "starting_structure": "a measured one from the Crystallography Open Database"}, "ground_state": {"method": "r²SCAN", "program": "dft", "energy_above_hull_meV_per_atom": 8, "band_gap_eV": 1.93, "magnetic_order": "none"}, "notes_on_the_results": {"notes": ["Spin–orbit coupling doesn't change the gap in r²SCAN on this structure, and so is taken not to change HSE06's.", "The remaining notes are on the crystal's structure and ground state.", "Learned potentials relaxed some other structures of this formula and put them higher, and DFT didn't calculate them, so one may still be lower."]}, "run_times": {"this_property": ["HSE06 single point with band energies (44 atoms, 15 k-points, bands at 1 k-point): 6.1 min on 32 vCPUs (AMD EPYC).", "r²SCAN+SOC single point with band energies (44 atoms, 15 k-points, with a search for the band edges): 74 min on 16 vCPUs (AMD EPYC).", "Together these used 23 vCPU-hours.", "Of these, the runs added for a study of the band edges with spin–orbit coupling used 20 vCPU-hours."]}}